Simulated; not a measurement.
{"formula": "Mn5Co6Sb", "space_group": "Immm", "property": "Mössbauer parameters", "of": {"nucleus": "121Sb"}, "method": {"name": "r²SCAN", "program": "dft", "known_error": "In our tests its isomer shifts missed 16 measured ones by 0.5 mm/s on average, and its quadrupole couplings missed 83 measured ones of various elements, three of them Sb's, by 10% in the median."}, "notes": ["The parameters are for atoms at rest. Velocities are for the γ ray of 37.13 keV. The coupling is eQVzz, for the ground level's tabulated quadrupole moment Q of −543 mb (Stone, IAEA, INDC(NDS)-0833, 2021).", "The hyperfine field rests on the calculated magnetic order, leaves out its orbital and dipolar parts, and isn't given as a value. At Sb in Pd₂MnSb it was 15% too large (Phys. Rev. C 13, OSTI 7362589).", "The isomer shift is against InSb, from the density at the nucleus by a straight line that is fitted to the measured shifts of 16 sites. In our tests that line put InSb itself at +0.47 mm/s, and not at zero. How well it ranks similar crystals hasn't been tested.", "Spin–orbit coupling is left out, which can move the gradients at and beside Sb. In our tests it moved some heavy elements' by next to nothing, and Bi's in Bi₂Se₃ by over half.", "The gradients are those of the magnetic state, whose order, uneven filling of the orbitals or slight distortion can give a site a gradient or an asymmetry that the structure's symmetry forbids.", "The remaining notes are on the crystal's structure and ground state.", "r²SCAN puts the magnetic metals Cr, Fe and Co too low in energy beside many of their compounds, so one that has been made can seem unstable, most of all where that element is among its competing phases.", "r²SCAN can give a metal moments that are too large, or that the real one lacks, and can choose the wrong order.", "r²SCAN's large moments on Mn made several metals' volumes over 5% too large in our tests."], "values": {"sites": {"Sb": {"isomer_shift_mm_per_s": 3.71, "quadrupole_coupling_mm_per_s": 0.7, "Vzz_1e21_V_per_m2": -1.59, "asymmetry": 0.23, "Vzz_axis": "along a", "contact_hyperfine_field_T": null}}}, "structure": {"cell": {"a": 4.078, "b": 5.793, "c": 12.276}, "sites": [["Mn", "2a", 0, 0, 0], ["Mn", "4i", 0, 0, 0.331], ["Mn", "4j", 0.5, 0, 0.1676], ["Co", "4h", 0, 0.2606, 0.5], ["Co", "8l", 0, 0.245, 0.1696], ["Sb", "2d", 0.5, 0, 0.5]], "relaxed_in": "r²SCAN", "starting_structure": "a guess, made by putting other elements into another crystal's structure, and relaxing or resizing it with learned potentials"}, "ground_state": {"method": "r²SCAN", "program": "dft", "energy_above_hull_meV_per_atom": 38, "magnetic_order": "ferromagnetic"}, "notes_on_the_results": {"notes": ["At Sb the calculation gives a contact hyperfine field of +39.4 T, counted as positive along the crystal's net spin moment.", "By Löwdin's projections, Sb's valence shell holds 1.54 s and 3.77 p electrons, of which the p orbital along the axis of Vzz holds 1.27 electrons, and the two across it 1.25 each on average. These counts move charge from anions to cations, so they compare only between sites with like neighbours, and to about 0.03 electron. In our tests an imbalance of under 0.2 electron followed the gradient poorly. In a few test crystals an s electron was worth about −19 mm/s of shift, and a p electron +1."]}, "run_times": {"this_property": ["r²SCAN single point with electric field gradients, 2 runs (12 atoms, spin-polarised): 36 s (576 k-points) and 89 s (1,296 k-points) on 16 vCPUs (AMD EPYC).", "r²SCAN single point (12 atoms, 576 k-points, spin-polarised): 56 s on 16 vCPUs (AMD EPYC).", "Together these used 48 vCPU-minutes."]}}